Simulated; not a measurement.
{"formula": "H4B2O4", "space_group": "P2_1/c", "property": "orbital make-up of the electronic states", "method": {"name": "r²SCAN+rVV10, with Löwdin's projections of the states", "program": "our DFT code", "known_error": "In our tests on 61 crystals, our DFT code and VASP agreed within 0.05 eV on a centre and 1 point on a share nine times in ten, but another choice of orbitals often changes a share by 10 to 60% of itself, and typically moves a centre by 0.1 eV, or by 0.3 for an early metal's d and 0.7 for a metal's p."}, "notes": ["Our DFT code projects the states on free atoms' orbitals, made orthogonal by Löwdin's method, and our own script averages over energy, so counts and shares are approximate.", "A shell's centre is the mean energy of the middle 80% of its filled states, over all its element's atoms, and its marks are the means around their 10% and 90% points. Its count includes its share of the bonds, so a formally empty shell has one too.", "What a shell has below the lowest energy that is counted, as in the 2s bands of N, O and F, is left out, so its count can be short.", "Energies are from the valence-band top, and states are counted down to −12 eV. A shell may have gaps between its marks, so its centre is a mean and needn't be a level. Weight in a distant band can pull a mark far out, and the centre too.", "The shares of the highest filled and the lowest empty state are means over any states that are degenerate with them. Those within 0.3 eV can differ, since a flatter band nearby can outweigh that state.", "The rest of the states lies in shells that aren't named, such as most elements' outer s, or in no orbital, as between the atoms.", "The remaining notes are on the crystal's structure and ground state.", "In a crystal of molecules, the gap in r²SCAN+rVV10 was typically 35 to 45% narrower than by G₀W₀ in our tests."], "caution": "The crystal's structure or ground state is in some doubt; see the notes after the results.", "structure": {"cell": {"a": 7.065, "b": 7.616, "c": 6.786, "beta": 113.33}, "sites": [["H", "4e", 0.0671, 0.2006, 0.0598], ["H", "4e", 0.2038, 0.5655, 0.6979], ["H", "4e", 0.3318, 0.6195, 0.3494], ["H", "4e", 0.3795, 0.1602, 0.8818], ["B", "4e", 0.0787, 0.5767, 0.0863], ["B", "4e", 0.4249, 0.0823, 0.4221], ["O", "4e", 0.0525, 0.7453, 0.5624], ["O", "4e", 0.2474, 0.0556, 0.2429], ["O", "4e", 0.2478, 0.5224, 0.2607], ["O", "4e", 0.4785, 0.2465, 0.9762]], "relaxed_in": "r²SCAN+rVV10", "starting_structure": "a measured one from the Crystallography Open Database"}, "values": {"filled_shells": {"H 1s": {"electrons_per_atom": 0.4, "centre_eV": -6.9, "lower_mark_eV": -8.2, "upper_mark_eV": -2.7}, "B 2p": {"electrons_per_atom": 1.4, "centre_eV": -3.57, "lower_mark_eV": -7.3, "upper_mark_eV": -0.2}, "O 2p": {"electrons_per_atom": 4.9, "centre_eV": -3.71, "lower_mark_eV": -7.8, "upper_mark_eV": -1.1}}, "shares_within_0.3_eV_of_the_valence_band_top_percent": {"O 2p": 48, "B 2p": 31, "H 1s": 3, "the rest": 18}, "shares_within_0.3_eV_of_the_conduction_band_bottom_percent": {"B 2p": 74, "O 2p": 20, "H 1s": 1, "the rest": 6}, "shares_of_the_highest_filled_state_percent": {"O 2p": 49, "B 2p": 29, "H 1s": 2, "the rest": 20}, "shares_of_the_lowest_empty_state_percent": {"B 2p": 78, "O 2p": 16, "H 1s": 1, "the rest": 6}}, "ground_state": {"method": "r²SCAN+rVV10", "program": "our DFT code", "energy_above_hull_meV_per_atom": 187, "magnetic_order": "none"}, "notes_on_the_results": {"notes": ["The remaining notes are on the crystal's structure and ground state.", "Its volume ends 7% smaller than in the measured structure from which it began. The calculation leaves out thermal and zero-point expansion.", "Learned potentials relaxed some other structures of this formula and put them higher, and DFT didn't calculate them, so one may still be lower."]}, "run_times": {"this_property": ["Our DFT code, r²SCAN+rVV10 single point with density of states (40 atoms, 4×4×4 k-mesh, 648-point k-mesh for the density of states): 52 s on 16 vCPUs (AMD EPYC)."]}}